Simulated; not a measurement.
{"formula": "Y5Zr4", "space_group": "I4/mmm", "property": "relaxed structure and formation energy", "method": {"name": "r²SCAN", "program": "dft", "known_error": "On alloys and other crystals with few anions or none in our tests, it missed measured formation enthalpies by 0.05 eV per atom and volumes by 1.5% on average. Its competing phases and elements may have used any of our builds. Put on one zero, their energies agreed within 0.13 meV per atom in nine of ten, but about one magnetic run in fifty ended in another state."}, "notes": ["A learned potential took the relaxation's first steps, and DFT finished it. No distortion of lower symmetry was looked for, except any that an order of spins or orbitals brings, so the crystal may be unstable against one.", "The hull is built from a list of measured and predicted phases of these elements, in the same method. Most of those were relaxed by a learned potential and then loosely by DFT, which in a few left the potential's cell as it was.", "In our tests the cohesive energies of 22 transition metals missed by 0.4 eV per atom on average, and a compound carries its elements' errors in proportion.", "The states at the Fermi level are averaged over about 0.1 eV.", "A label such as Y1 counts that element's sites, in the structure's order.", "The formation energy is relative to hcp Y (ferromagnetic in r²SCAN, unlike the real metal; the moments lower that metal by about 40 meV per Y atom) and ω-Zr (lower in r²SCAN than its usual form).", "Our list of phases has no other structure of this formula, so none was compared."], "caution": "Some of these results are doubtful; see the notes after them.", "values": {"formation_energy_eV_per_atom": 0.147, "energy_above_hull_meV_per_atom": 147, "cohesive_energy_eV_per_atom": 4.67, "band_gap_eV": 0.0, "states_at_fermi_level_per_eV_per_atom": 1.29, "unenhanced_sommerfeld_coefficient_mJ_per_K2_per_mol_of_atoms": 3.04, "density_g_per_cm3": 5.28, "volume_Å3_per_atom": 28.28, "magnetic_order": "antiferromagnetic", "kind_of_order_is_decided_in_this_method": false, "net_moment_μB_per_formula_unit": 0.0, "dimensions_of_bonding": 3, "is_polar": false, "nearest_neighbours_Å": {"Zr–Zr": 3.07, "Y–Y": 3.31}, "neighbours": {"Y1": "8 Y at 3.44 Å and 4 Zr at 3.66 Å [cuboctahedron]", "Y2": "6 Y (2 at 3.31, 2 at 3.44 and 2 at 3.55 Å) and 6 Zr (2 at 3.43 and 4 at 3.50 Å) [cuboctahedron]", "Zr": "5 Zr (1 at 3.07 and 4 at 3.21 Å) and 7 Y (2 at 3.43, 4 at 3.50 and 1 at 3.66 Å) [cuboctahedron]"}, "lowest_mixture_of_other_formulas": [{"formula": "Y", "share_of_atoms": 0.556}, {"formula": "Zr", "share_of_atoms": 0.444}], "energy_above_that_mixture_meV_per_atom": 147}, "structure": {"cell": {"a": 10.384, "c": 4.72}, "sites": [["Y", "2a", 0, 0, 0], ["Y", "8h", 0.3292, 0.3292, 0], ["Zr", "8i", 0.3522, 0, 0]], "relaxed_in": "r²SCAN", "before_relaxation": {"source": "a calculated one from the Alexandria database", "space_group": "I4/mmm", "cell": {"a": 10.266, "c": 4.731}, "sites": [["Y", "2a", 0, 0, 0], ["Y", "8h", 0.329, 0.329, 0], ["Zr", "8i", 0.3501, 0, 0]]}}, "notes_on_the_results": {"notes": ["The magnetic order is undecided, since the lowest states are too close to rank with confidence. DFT often gives a metal weak moments that the real one lacks, so this one's may not be real.", "In its magnetic order, a distortion strains the crystal by up to 0.5% and shifts atoms by up to 0.02 Å, which is averaged out in the structure that is given."]}, "run_times": {"relaxation_and_ground_state": ["The learned potential PET-MAD, first guess at the structure, which DFT may not use (9 atoms): 13 s on 4 vCPUs (AMD EPYC).", "r²SCAN single point, 4 runs (9 atoms): from 9 s (160 k-points, light settings) to 29 s (160 k-points, spin-polarised, light settings) on 4 vCPUs, summing to 89 s.", "r²SCAN single point, 7 runs (spin-polarised): from 13 s (9 atoms, 375 k-points) to 3.0 min (36 atoms, 48 k-points, light settings) on 16 vCPUs (AMD EPYC), summing to 6.6 min.", "r²SCAN relaxation, 4 runs (spin-polarised): from 21 s (9 atoms, 160 k-points, 5 steps) to 10 min (36 atoms, 192 k-points, 3 steps) on 16 vCPUs, summing to 16 min.", "r²SCAN single point with band energies (36 atoms, 192 k-points, bands at 154 k-points, spin-polarised): 6.6 min on 16 vCPUs (AMD EPYC).", "Together these used 7.9 vCPU-hours."]}}